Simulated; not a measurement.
{"formula": "Fe13O15", "space_group": "P-1", "property": "band gap and magnetic moments under pressure", "method": {"name": "r²SCAN+U (U = 2.5 eV on Fe), from cells of slightly less and more volume with the shape and atoms relaxed, at 0 K", "program": "dft", "known_error": "In our tests of r²SCAN on nine mostly stiff crystals without moments, the gap's dE/d ln V was on average 1.0 eV from the measured one and its dE/dP 7 meV per GPa, though a soft crystal's error per GPa can be many times that, and those tests say nothing of a magnet's slopes."}, "notes": ["The remaining notes are on the crystal's structure and ground state.", "In our tests on oxides, the gap in r²SCAN with a U missed measured ones by 0.5 eV on average, and was about as often too wide as too narrow.", "r²SCAN+U can choose the wrong magnetic order, or give one to a crystal that really has none."], "caution": "The crystal's structure or ground state is in some doubt; see the notes after the results.", "structure": {"cell": {"a": 5.225, "b": 6.834, "c": 9.097, "alpha": 72.24, "beta": 72.92, "gamma": 82.66}, "sites": [["Fe", "1a", 0, 0, 0], ["Fe", "2i", 0.1073, 0.771, 0.4734], ["Fe", "2i", 0.2107, 0.2015, 0.2039], ["Fe", "2i", 0.2467, 0.6042, 0.9423], ["Fe", "2i", 0.3257, 0.012, 0.6663], ["Fe", "2i", 0.4085, 0.4069, 0.3966], ["Fe", "2i", 0.4651, 0.7867, 0.1414], ["O", "1g", 0, 0.5, 0.5], ["O", "2i", 0.0979, 0.909, 0.2399], ["O", "2i", 0.1361, 0.2811, 0.9864], ["O", "2i", 0.1789, 0.7352, 0.691], ["O", "2i", 0.252, 0.103, 0.4307], ["O", "2i", 0.3739, 0.4729, 0.1688], ["O", "2i", 0.4066, 0.9023, 0.8983], ["O", "2i", 0.4983, 0.2875, 0.6132]], "relaxed_in": "r²SCAN+U (U = 2.5 eV on Fe)", "starting_structure": "a calculated one from the Materials Project"}, "values": {"gap_slope_with_pressure_meV_per_GPa": -13.3, "gap_slope_with_log_volume_eV": 2.04, "least_direct_gap_slope_with_log_volume_eV": 1.8, "log_moment_slope_with_log_volume": 0.09, "hydrostatic_bulk_modulus_GPa": 153}, "ground_state": {"method": "r²SCAN+U", "program": "dft", "energy_above_hull_meV_per_atom": 51, "band_gap_eV": 1.49, "magnetic_order": "antiferromagnetic"}, "notes_on_the_results": {"notes": ["With 2% less and more volume (steps of 0.02 in ln V), and the shape and atoms relaxed, in the same magnetic order, the pressure changes by +3.21 and −2.92 GPa, which is a bulk modulus of 153 GPa. Each 1% of volume changes a by 0.32%, b by 0.33% and c by 0.31%, and the angles too.", "The r²SCAN+U gap changes by −41 meV when squeezed and by +40 meV when stretched, so dE/d ln V is 2.04 eV and dE/dP is −13.3 meV per GPa.", "The least direct gap changes by −36 meV when squeezed and by +36 meV when stretched, so its dE/d ln V is 1.80 eV and its dE/dP is −11.8 meV per GPa.", "The integral of the spin density's size, which is 1.86 μB per atom, changes by −0.19% when squeezed and by +0.18% when stretched, so d ln m/d ln V is 0.09.", "The remaining notes are on the crystal's structure and ground state.", "The lowest calculated mixture of competing phases rests on the fitted energy of Fe, with which that metal's compounds are usually off by 0.1 eV for each of its atoms, and seldom by over 0.3. Alloys and other metal-rich compounds of Fe are left out in r²SCAN+U, and one of them might lower the mixture."]}, "run_times": {"this_property": ["r²SCAN+U relaxation in a fixed cell, 9 runs (56 atoms, 72 k-points, spin-polarised): from 2.7 min (2 steps) to 8.5 min (7 steps) on 16 vCPUs (AMD EPYC), summing to 54 min.", "r²SCAN+U single point with band energies, 3 runs (56 atoms, 72 k-points, spin-polarised): from 1.8 min to 1.9 min (both of those: bands at 43 k-points) on 16 vCPUs (AMD EPYC), summing to 5.7 min.", "Together these used 16 vCPU-hours."]}}